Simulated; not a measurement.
{"formula": "Li6RuH8", "space_group": "Fm-3m", "property": "spin–orbit splittings at the band edges", "method": {"name": "r²SCAN with spin–orbit coupling", "program": "dft", "known_error": "In our tests on 11 semiconductors with no atom heavier than tellurium, r²SCAN's split-off energies were typically 5% under the measured ones (in Carrier and Wei, arXiv:cond-mat/0403409), while its gaps are usually too narrow, and its spin splittings have had only one test against measurement (Sakano et al., arXiv:1205.3005)."}, "notes": ["The bands, and so the gap, were made self-consistent with spin–orbit coupling, with no atom moved.", "The crystal has an inversion, which with time reversal keeps every level twofold, so no band's spins are split.", "The remaining notes are on the crystal's structure and ground state.", "The gap in r²SCAN is typically 20 to 30% too narrow, by our tests."], "values": {"r²SCAN_gap_without_the_coupling_eV": 1.61, "r²SCAN_gap_with_the_coupling_eV": 1.61, "valence_top_at": "X", "conduction_bottom_at": "X", "valence_spin_splitting_meV": 0, "valence_spin_splitting_coefficient_α_eV_Å": 0, "conduction_spin_splitting_meV": 0, "conduction_spin_splitting_coefficient_α_eV_Å": 0}, "structure": {"cell": {"a": 7.953}, "sites": [["Li", "24d", 0, 0.25, 0.25], ["Ru", "4a", 0, 0, 0], ["H", "8c", 0.25, 0.25, 0.25], ["H", "24e", 0.2173, 0, 0]], "relaxed_in": "r²SCAN", "starting_structure": "a calculated one, made by putting other elements into a structure from the Materials Project or the Crystallography Open Database and relaxing it with the learned potential PET-OMat"}, "ground_state": {"method": "r²SCAN", "program": "dft", "energy_above_hull_meV_per_atom": 13, "magnetic_order": "none"}, "notes_on_the_results": {"notes": ["Without the coupling, neither edge is a threefold level that lies clear of the other bands, so no split-off energy is given."]}, "run_times": {"this_property": ["r²SCAN+SOC single point with band energies (15 atoms, 4×4×4 k-mesh, with a search for the band edges over many further k-points): 4 s on 16 vCPUs (Intel Xeon)."]}}